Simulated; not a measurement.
{"title": "Selective deposition: binding and first reactions of MoO₂Cl₂ [dichlorodioxomolybdenum] on Si(100)-(2×1), with one Cl on each dimer atom", "notation": "A star marks what is bound to the surface.", "series": [{"series": "Selective deposition: MoO₂Cl₂ [dichlorodioxomolybdenum] on each surface", "what_changes": "the surface"}, {"series": "Selective deposition: each precursor on Si(100)-(2×1), with one Cl on each dimer atom", "what_changes": "the precursor"}], "method": {"slab": "The slab was cut from the bulk crystal, with 7 atomic layers and an H-capped back. The lowest 2 layers and their H are held. For this record DFT relaxed all but the 32 held atoms of the slab's 80 (Si₅₆H₁₆Cl₈), in a periodic cell of 10.87 by 10.87 Å at 90° (1.18 nm²) that is 30 Å high.", "dft": "Plane-wave PAW DFT, with a cutoff of 540 eV (around which the plane waves fade out), a 2×2 mesh of k-points shifted from Γ by 0.5 and 0.5 of a step, Gaussian smearing of 0.01 eV and a dipole correction. Each gas is one molecule in a box, at the same cutoff. Structures were converged on r²SCAN+rVV10's own forces, to 0.03 eV/Å unless a doubt says otherwise, by our optimiser, in which a learned potential only chooses the next point. Each energy is then a single point with a search for lower electronic states, magnetic ones included. The values in HSE06-D3(BJ), optB88-vdW, rev-vdW-DF2 and ωB97M-V are such single points on r²SCAN+rVV10's structures, and not those methods' own minima or saddles. ωB97M-V was run only where r²SCAN+rVV10 gives the slab a gap of over 1.2 eV in all the states concerned.", "search_for_poses": "Poses of the whole molecule were proposed by the learned potential PET-MAD-S 1.6.0 and another learned potential, from 208 starts and by brief heating. DFT relaxed 7 of the lowest. The bound state is the lowest that stayed whole, of those and of the reactions' own starts, and a lower one may exist.", "search_for_reactions": "The sorts of reaction were chosen by rule, from the molecule's groups and the face's sites. Each was searched with the potential PET-MAD (PET-MAD-S 1.6, learned from r²SCAN without spin), with D3(BJ) added, from many docked starts at a few sites of each kind and from the lowest poses, by climbing from half-made bonds and by driving them. A second search with a learned potential proposed further paths. DFT followed the likeliest paths of the likeliest sorts, going by their tops and by how firmly their products are held. A product is its own path's, and a lower one may lie at another site. A saddle has a negative curvature in DFT, and was followed down on both sides. No barrier was searched for between the gas, the bound state and a path's own start. A lower path, or another reaction altogether, may exist.", "warnings": "The optimiser's points go through the program's interface for dynamics, which can warn of a trajectory's energy whenever the search jumps to an unrelated structure. A real change of electronic state at a given structure shows against its single point, and is then listed as a doubt.", "states": "All of these are r²SCAN+rVV10's, unless a key names another method. An atom's number is its place in the cell, and a bonded neighbour is any atom within about 1.3 times the sum of the covalent radii, which at a saddle can be a mere contact. Energies count from the surface before the step, with any arriving gas far away. An imaginary wavenumber is from DFT's curvature along a direction that the optimiser's model gave, so its size is a lower limit. Bader's charges are left out where their basins were doubtful, and on a slab with covalent bonds between like atoms, where their signs can mislead. Löwdin's are on another scale, and are too positive by the electrons that their orbitals miss, as their mean shows. Atoms' moments are Hirshfeld's. A slab's gap and edges are those of the whole thin slab at its k-points, surface states and underside included, so they aren't the material's own. Those points omit Γ, so they can overstate even the slab's gap, and serve only to compare states. Where a molecule has no bound empty level, its LUMO is a state of its box. The dipole is the whole cell's, and is positive where its positive end is on top. Lists of vibrations hold the other atoms still, and so can give a smaller imaginary one. Positions are those of the molecule and the atoms that hold it, with the vacuum along +z."}, "known_errors": ["This method's transition states missed our check against measurements: r²SCAN+rVV10 put 18 of 19, mostly of small molecules on silicon and metals, lower against the gas than experiments do, and was off by 0.38 eV on average (76% of their mean size, or 3.7 decades in a rate at 250 °C), and rev-vdW-DF2 by 0.30 eV (59%). A second check judged r²SCAN+rVV10's mean errors by pass marks that we fixed beforehand. Its measurements are mostly of small molecules, and its desorptions mostly of weakly bound ones, near 200 K. The 55 free-energy barriers to desorption from metals were 22% off, mostly too high, which passes, but is no better than guessing one value for all (rev-vdW-DF2 was 30% off, mostly too low, and misses). Without Au and Ag r²SCAN+rVV10's error is 32%, which would miss. The 31 on bare oxides and graphite were 18% off, which passes (rev-vdW-DF2 was 29% off, and misses). The 20 prefactors of desorption were 1.5 decades off, mostly too high, which only just passes, but is no better than guessing one value for all. The 16 free-energy barriers to a first reaction on metals were 26% off, mostly too low, which misses (rev-vdW-DF2 was 26% off, mostly too low, and misses). The 14 free-energy barriers to a layer's decomposition on metals were 51% off, mostly too high, which misses, and is no better than guessing one value for all (rev-vdW-DF2 was 50% off, and misses). The worst was four times too high, in a perfect layer that left its fragments no free site, and 3 more layers gave no value. The 10 chances that a precursor reacts at a collision were 4.2 decades off, too high in 8, which misses, and is no better than guessing one value for all (rev-vdW-DF2 was 4.0 decades off, too high in 8, and misses). About half of those references are our estimates from the dose that saturates a face, whereas the calculation is for its best site. The 12 chances that H₂ or CH₄ reacts at a collision with a metal were 1.6 decades off, too high in 12, which passes (rev-vdW-DF2 was 1.0 decades off, too high in 10, and passes). The 43 full layers' densities were 27% off, which misses. On metals the outcome was right for 42 of 43 molecules that react on heating, and 18 of 27 that leave whole, which misses. Another 5 of its slowest cases hadn't ended. No rate was checked for a precursor of Mo, Ru or Hf, on a native oxide, or for any precursor on a layer.", "In r²SCAN+rVV10, 39 bound states moved by 0.02 eV on average (1% of the binding), and by 0.2 eV at most. The tops of 34 fastest reactions moved by 0.11 eV (11% of the barrier): four were lower by 0.1 to 0.5 eV, and three were higher, the worst by 0.8 and 1.2 eV. Once a slower reaction's top fell by 0.5 eV, which made it the fastest. Both searches share their potentials and their rules for sites, so they can miss the same path.", "Outside the rates, energies are electronic ones, extrapolated to no smearing, with no zero-point, thermal or entropy terms and no spin–orbit coupling. They hold for this slab and coverage, and the slab's size wasn't varied for this case.", "The face is one ideal slab, without steps, defects or impurities other than any that its description names, and it carries one such molecule in each cell.", "These are calculated steps on ideal slabs, and no forecast of whether or where a film grows, even where the methods agree. A rule that we built on such steps called 22 of 50 published cases of selective deposition rightly (44%), where always saying “no selectivity” gets 25."], "binding": {"value": {"quantity": "adsorption energy, which is negative where it binds. With its sign turned it's the barrier to desorption, if none lies in the way of adsorption", "eV": {"r²SCAN+rVV10": -0.31, "HSE06-D3(BJ)": -0.41, "optB88-vdW": -0.39, "rev-vdW-DF2": -0.26, "ωB97M-V": -0.34}, "agreement": "The slab's 5 methods with dispersion agree on the sign, and span 0.15 eV, or 48% of r²SCAN+rVV10's value."}, "relaxed_poses_above_the_lowest_in_r²SCAN+rVV10_eV": "0.00 (it reacted), 0.00 (it reacted), 0.04 (it reacted), 0.04 (it reacted), 0.20, 0.21, 0.22. These are the relaxations' own energies, before any search for a lower magnetic state.", "held_by": "no bond or hydrogen bond, going by distances", "shortest_distances_Å": {"its Mo to the face's Cl": 3.65}, "states": {"the surface alone": {"bonded_neighbours_Å": {"Cl73": "Si49 2.06"}, "loewdin_charges_e": {"Cl73": -0.2, "mean of all atoms": 0.04}, "gap_eV": {"r²SCAN+rVV10": 1.5, "HSE06-D3(BJ)": 1.95}, "band_edges_from_the_vacuum_eV": {"r²SCAN+rVV10": {"highest_filled": -6.22, "lowest_empty": -4.71}, "HSE06-D3(BJ)": {"highest_filled": -6.55, "lowest_empty": -4.6}}, "dipole_e_Å": -0.66}, "the free molecule": {"bonded_neighbours_Å": {"Mo81": "O83 1.68, O82 1.68, Cl85 2.25, Cl84 2.25", "O82": "Mo81 1.68"}, "loewdin_charges_e": {"Mo81": 1.56, "O82": -0.41, "mean of all atoms": 0.04}, "homo_lumo_gap_eV": {"r²SCAN+rVV10": 4.18, "HSE06-D3(BJ)": 5.28}}, "the bound molecule": {"bonded_neighbours_Å": {"Cl73": "Si49 2.06", "Mo81": "O83 1.67, O82 1.68, Cl84 2.25, Cl85 2.25", "O82": "Mo81 1.68"}, "loewdin_charges_e": {"Cl73": -0.2, "Mo81": 1.54, "O82": -0.42, "mean of all atoms": 0.04}, "gap_eV": {"r²SCAN+rVV10": 1.5, "HSE06-D3(BJ)": 1.95}, "dipole_e_Å": -0.87}}, "vibrations": {"method": "r²SCAN+rVV10, harmonic, with imaginary wavenumbers written as negative", "moving_atoms": "Cl2MoO2", "zero_point_energy_less_the_reactants_eV": 0.01, "wavenumbers_per_cm": [1034, 1003, 455, 438, 345, 243, 208, 176, 117, 47, 43, 31, 29, 17, 14]}, "positions_Å": "Si49 3.22 4.93 14.93; Cl73 2.68 5.47 16.85; Mo81 3.45 4.71 20.33; O82 2.28 5.87 20.02; O83 3.58 4.59 21.99; Cl84 5.43 5.37 19.50; Cl85 2.79 2.72 19.50"}, "reactions": [{"sort": "a reaction in which the face's Si–Cl bond parts", "equation": "MoO₂Cl₂ → MoO₂Cl₂(Cl)*, with what it took from the face in brackets", "reacting_bonds": {"where_the_path's_search_began": "as in a pose that reacted while it was relaxed", "bonds_to_form": ["O83–Si54"], "bonds_to_break": ["Si54–Cl78"], "pairs_that_the_search_drew_together": ["Mo81–Cl78"]}, "outcome": "One saddle was found on the path.", "values": [{"quantity": "barrier, from the bound molecule to the highest saddle", "eV": {"r²SCAN+rVV10": 0.44, "HSE06-D3(BJ)": 0.53, "optB88-vdW": 0.46, "rev-vdW-DF2": 0.48}, "agreement": "The slab's 4 methods with dispersion span 0.09 eV, or 20% of r²SCAN+rVV10's value."}, {"quantity": "energy of the highest saddle, from the reactants apart", "eV": {"r²SCAN+rVV10": 0.14, "HSE06-D3(BJ)": 0.12, "optB88-vdW": 0.07, "rev-vdW-DF2": 0.21}, "agreement": "The slab's 4 methods with dispersion agree on the sign, and span 0.14 eV, or 100% of r²SCAN+rVV10's value."}, {"quantity": "reaction energy with all the products on the surface, from the reactants apart", "eV": {"r²SCAN+rVV10": -0.51, "HSE06-D3(BJ)": -0.55, "optB88-vdW": -0.54, "rev-vdW-DF2": -0.38}, "agreement": "The slab's 4 methods with dispersion agree on the sign, and span 0.17 eV, or 33% of r²SCAN+rVV10's value."}], "notes": ["Where two minima follow each other on the path, the saddle between them wasn't located. They can differ in conformation or in bonding."], "states": [{"state": "the path's start", "is": "a minimum", "energy_eV": -0.3, "lengths_Å": {"O83–Si54": 4.59, "Si54–Cl78": 2.06, "Mo81–Cl78": 4.29}, "bonded_neighbours_Å": {"Si54": "Cl78 2.06, Si45 2.36, Si46 2.36, Si55 2.42", "Cl78": "Si54 2.06", "Mo81": "O82 1.67, O83 1.68, Cl85 2.25, Cl84 2.25", "O83": "Mo81 1.68"}, "loewdin_charges_e": {"Si54": 0.37, "Cl78": -0.19, "Mo81": 1.54, "O83": -0.41, "mean of all atoms": 0.04}, "gap_eV": {"r²SCAN+rVV10": 1.5, "HSE06-D3(BJ)": 1.95}, "dipole_e_Å": -0.77}, {"state": "intermediate 1", "is": "a minimum", "energy_eV": -0.24, "lengths_Å": {"O83–Si54": 3.34, "Si54–Cl78": 2.07, "Mo81–Cl78": 3.59}}, {"state": "the saddle", "is": "a saddle", "energy_eV": 0.14, "lengths_Å": {"O83–Si54": 1.85, "Si54–Cl78": 2.26, "Mo81–Cl78": 2.71}, "angles_deg": {"Cl78–Si54–O83": 79}, "imaginary_wavenumber_per_cm": 31, "bonded_neighbours_Å": {"Si54": "O83 1.85, Cl78 2.26, Si46 2.36, Si45 2.43, Si55 2.46", "Cl78": "Si54 2.26, Mo81 2.71", "Mo81": "O82 1.66, O83 1.79, Cl85 2.23, Cl84 2.26, Cl78 2.71", "O83": "Mo81 1.79, Si54 1.85"}, "loewdin_charges_e": {"Si54": 0.54, "Cl78": -0.25, "Mo81": 1.52, "O83": -0.59, "mean of all atoms": 0.04}, "gap_eV": {"r²SCAN+rVV10": 0.34, "HSE06-D3(BJ)": 0.86}, "dipole_e_Å": -0.39}, {"state": "the path's end", "is": "a minimum", "energy_eV": -0.51, "lengths_Å": {"O83–Si54": 1.65, "Si54–Cl78": 3.27, "Mo81–Cl78": 2.37}, "bonded_neighbours_Å": {"Si54": "O83 1.65, Si45 2.36, Si46 2.36, Si55 2.40", "Cl78": "Mo81 2.37", "Mo81": "O82 1.65, O83 1.87, Cl85 2.26, Cl84 2.29, Cl78 2.37", "O83": "Si54 1.65, Mo81 1.87"}, "loewdin_charges_e": {"Si54": 0.58, "Cl78": -0.31, "Mo81": 1.51, "O83": -0.65, "mean of all atoms": 0.04}, "gap_eV": {"r²SCAN+rVV10": 0.5, "HSE06-D3(BJ)": 0.95}, "dipole_e_Å": -0.7}], "vibrations_at_its_top": {"method": "r²SCAN+rVV10, harmonic, with imaginary wavenumbers written as negative", "moving_atoms": "Cl4MoO2Si", "zero_point_energy_less_the_reactants_eV": 0.01, "wavenumbers_per_cm": [1034, 749, 437, 431, 416, 370, 354, 337, 320, 311, 255, 211, 198, 161, 139, 124, 113, 95, 88, 80, 65, 49, 31, -13]}, "positions_Å": {"the saddle": "Si45 9.47 6.94 13.75; Si46 12.16 9.57 13.72; Si54 10.43 8.73 15.08; Si55 8.59 10.36 14.92; Cl78 11.31 7.13 16.41; Mo81 11.26 9.13 18.23; O82 9.94 8.34 18.85; O83 10.82 9.72 16.60; Cl84 13.11 8.09 18.99; Cl85 11.37 10.98 19.48", "the path's end": "Si45 9.45 6.87 13.72; Si46 12.16 9.59 13.76; Si54 10.29 8.72 14.92; Si55 8.59 10.43 14.90; Cl78 13.21 7.89 16.15; Mo81 11.70 8.12 17.96; O82 11.22 6.60 18.41; O83 10.54 8.46 16.53; Cl84 13.61 8.33 19.20; Cl85 10.63 9.60 19.29"}}, {"sort": "insertion of its Mo=O into the face's bond to Cl", "equation": "Cl* + MoO₂Cl₂ → MoO₂Cl₃*, bound by one of its O in the place of that Cl", "reacting_bonds": {"where_the_path's_search_began": "at a Cl atom bonded to one Si", "bonds_to_form": ["Mo81–Cl76", "O82–Si52"], "bonds_to_break": ["Cl76–Si52"]}, "outcome": "One saddle was found on the path.", "values": [{"quantity": "barrier, from the bound molecule to the highest saddle", "eV": {"r²SCAN+rVV10": 0.47, "HSE06-D3(BJ)": 0.57, "optB88-vdW": 0.49, "rev-vdW-DF2": 0.51}, "agreement": "The slab's 4 methods with dispersion span 0.10 eV, or 21% of r²SCAN+rVV10's value."}, {"quantity": "energy of the highest saddle, from the reactants apart", "eV": {"r²SCAN+rVV10": 0.17, "HSE06-D3(BJ)": 0.17, "optB88-vdW": 0.1, "rev-vdW-DF2": 0.25}, "agreement": "The slab's 4 methods with dispersion agree on the sign, and span 0.15 eV, or 88% of r²SCAN+rVV10's value."}, {"quantity": "reaction energy with all the products on the surface, from the reactants apart", "eV": {"r²SCAN+rVV10": -0.4, "HSE06-D3(BJ)": -0.43, "optB88-vdW": -0.44, "rev-vdW-DF2": -0.28}, "agreement": "The slab's 4 methods with dispersion agree on the sign, and span 0.16 eV, or 40% of r²SCAN+rVV10's value."}], "notes": ["In the potential, 2 of the 11 paths that were found reached the product with no saddle."], "states": [{"state": "the saddle", "is": "a saddle", "energy_eV": 0.17, "lengths_Å": {"Mo81–Cl76": 2.65, "O82–Si52": 1.71, "Cl76–Si52": 2.46}, "angles_deg": {"Si52–Cl76–Mo81": 79, "Cl76–Si52–O82": 77}, "imaginary_wavenumber_per_cm": 48, "bonded_neighbours_Å": {"Si52": "O82 1.71, Si43 2.35, Si44 2.40, Si49 2.47, Cl76 2.46", "Cl76": "Si52 2.46, Mo81 2.65", "Mo81": "O83 1.66, O82 1.84, Cl84 2.22, Cl85 2.27, Cl76 2.65", "O82": "Si52 1.71, Mo81 1.84"}, "loewdin_charges_e": {"Si52": 0.58, "Cl76": -0.37, "Mo81": 1.49, "O82": -0.62, "mean of all atoms": 0.04}, "gap_eV": {"r²SCAN+rVV10": 0.57, "HSE06-D3(BJ)": 1.0}, "dipole_e_Å": -0.48}, {"state": "the path's end", "is": "a minimum", "energy_eV": -0.4, "lengths_Å": {"Mo81–Cl76": 2.36, "O82–Si52": 1.65, "Cl76–Si52": 3.37}, "bonded_neighbours_Å": {"Si52": "O82 1.65, Si44 2.35, Si43 2.38, Si49 2.41", "Cl76": "Mo81 2.36", "Mo81": "O83 1.65, O82 1.88, Cl84 2.26, Cl85 2.30, Cl76 2.36", "O82": "Si52 1.65, Mo81 1.88"}, "loewdin_charges_e": {"Si52": 0.59, "Cl76": -0.31, "Mo81": 1.51, "O82": -0.67, "mean of all atoms": 0.04}, "gap_eV": {"r²SCAN+rVV10": 0.53, "HSE06-D3(BJ)": 0.94}, "dipole_e_Å": -0.72}]}, {"sort": "scission of its Mo–Cl bond", "equation": "MoO₂Cl₂ → MoOCl* + O* + Cl*, in which further bonds part too, opening one of the face's Si–Si bonds, with one of its O inserted into a bond of the face", "reacting_bonds": {"where_the_path's_search_began": "with the molecule's Mo brought to a Si atom bonded to one Cl and three Si, and its Cl to a Si atom bonded to one Cl and three Si, across the bond between those", "bonds_to_form": ["Mo81–Si49", "Cl85–Si52"], "bonds_to_break": ["Mo81–Cl85", "Si49–Si52"]}, "outcome": "Two saddles were found on the path. Another proposed path has a saddle 0.81 eV lower in r²SCAN+rVV10, but was passed over, as its product was poorer or its other stages higher or not found.", "doubts": ["Some of these results are doubtful; see the notes after them."], "values": [{"quantity": "barrier, from the bound molecule to the highest saddle", "eV": {"r²SCAN+rVV10": 1.41, "HSE06-D3(BJ)": 1.06, "optB88-vdW": 1.63, "rev-vdW-DF2": 1.63}, "agreement": "The slab's 4 methods with dispersion span 0.57 eV, or 40% of r²SCAN+rVV10's value."}, {"quantity": "energy of the highest saddle, from the reactants apart", "eV": {"r²SCAN+rVV10": 1.1, "HSE06-D3(BJ)": 0.65, "optB88-vdW": 1.24, "rev-vdW-DF2": 1.37}, "agreement": "The slab's 4 methods with dispersion agree on the sign, and span 0.72 eV, or 65% of r²SCAN+rVV10's value."}, {"quantity": "largest rise to a saddle on the path itself, between the two states that give it in r²SCAN+rVV10", "definition": "The energy of saddle 2 less that of intermediate 1. It's the path's largest rise from a minimum to a later saddle. It isn't that of the equation as written, since other bonds have changed too (in intermediate 1, Si49–O83, Si52–O83, Cl73–Mo81 and Cl74–Mo81 formed, and Mo81–O83 parted).", "eV": {"r²SCAN+rVV10": 1.7, "HSE06-D3(BJ)": 1.56, "optB88-vdW": 1.69, "rev-vdW-DF2": 1.61}, "agreement": "The slab's 4 methods with dispersion span 0.14 eV, or 8% of r²SCAN+rVV10's value."}, {"quantity": "reaction energy with all the products on the surface, from the reactants apart", "eV": {"r²SCAN+rVV10": 0.9, "HSE06-D3(BJ)": 0.53, "optB88-vdW": 1.05, "rev-vdW-DF2": 1.14}, "agreement": "The slab's 4 methods with dispersion agree on the sign, and span 0.61 eV, or 68% of r²SCAN+rVV10's value."}], "notes": ["In optB88-vdW the atoms' moments differ much from r²SCAN+rVV10's in saddle 1.", "In rev-vdW-DF2 the atoms' moments differ much from r²SCAN+rVV10's in saddle 1."], "states": [{"state": "saddle 2", "is": "a saddle", "energy_eV": 1.1, "lengths_Å": {"Mo81–Si49": 3.04, "Cl85–Si52": 2.26, "Mo81–Cl85": 3.99, "Si49–Si52": 3.05}, "angles_deg": {"Cl85–Mo81–Si49": 55, "Si52–Si49–Mo81": 80, "Mo81–Cl85–Si52": 71, "Si49–Si52–Cl85": 77}, "imaginary_wavenumber_per_cm": 56, "bonded_neighbours_Å": {"Si49": "O83 1.66, Cl73 2.17, Si48 2.33, Si41 2.33", "Si52": "O83 1.72, Cl76 2.06, Cl85 2.26, Si43 2.39, Si44 2.49", "Mo81": "O82 1.64, O83 2.54, Cl84 2.31, Cl74 2.44, Cl73 2.44", "Cl85": "Si52 2.26"}, "loewdin_charges_e": {"Si49": 0.77, "Si52": 0.89, "Mo81": 1.11, "Cl85": -0.33, "mean of all atoms": 0.04}, "gap_eV": {"r²SCAN+rVV10": 0.97, "HSE06-D3(BJ)": 1.6}, "dipole_e_Å": -0.81, "other_bonds_since_the_reactants": "Si49–O83, Si52–O83, Cl73–Mo81 and Cl74–Mo81 formed, and Mo81–O83 parted"}, {"state": "the path's end", "is": "a minimum", "energy_eV": 0.9, "lengths_Å": {"Mo81–Si49": 3.16, "Cl85–Si52": 2.24, "Mo81–Cl85": 4.8, "Si49–Si52": 3.14}, "bonded_neighbours_Å": {"Si49": "O83 1.61, Cl73 2.16, Si48 2.30, Si41 2.31", "Si52": "O83 1.65, Cl76 2.07, Cl85 2.24, Si43 2.36, Si44 2.55", "Mo81": "O82 1.64, Cl84 2.30, Cl74 2.43, Cl73 2.49, Si50 2.55, Si41 3.04", "Cl85": "Si52 2.24"}, "loewdin_charges_e": {"Si49": 0.83, "Si52": 0.94, "Mo81": 1.08, "Cl85": -0.33, "mean of all atoms": 0.04}, "gap_eV": {"r²SCAN+rVV10": 0.94, "HSE06-D3(BJ)": 1.42}, "dipole_e_Å": -0.76, "other_bonds_since_the_reactants": "Si41–Mo81, Si49–O83, Si50–Mo81, Si52–O83, Cl73–Mo81 and Cl74–Mo81 formed, and Mo81–O83 parted"}], "notes_on_the_results": {"doubts": ["By intermediate 1, Si49–O83, Si52–O83, Cl73–Mo81 and Cl74–Mo81 formed, and Mo81–O83 parted too. The energies include that.", "By the path's end, Si41–Mo81 and Si50–Mo81 formed too. The energies include that.", "At saddle 2 none of the step's own bonds is clearly forming or breaking: each is either well beyond a bond's length or little changed by the unstable mode, in which Mo81 moves most. So it's either a very loose saddle or that of another motion on the way, such as a group's turning. Values that rest on it are this path's, and a better path may lie lower.", "The single point of saddle 1, whose energy is the one used, lies 0.08 eV below the run that made its structure, so the two are probably in different electronic states.", "The single point of saddle 2 has a force of 0.40 eV/Å, where the run that made its structure had 0.02."]}}], "rates": {"about": "Rates are by transition-state theory, from each named method's energies on r²SCAN+rVV10's structures, with a value for each temperature. The spread is the range of the methods' logarithms. rev-vdW-DF2 and optB88-vdW are close kin, so their agreement shows little. Gases are ideal, with their translation, rigid rotation, symmetry number and spin. Calculated vibrations are r²SCAN+rVV10's harmonic ones, of the whole molecule and of the surface's light atoms that it engages. A small imaginary one counts as real, and any under 50 cm⁻¹ is raised to that. Estimated vibrations come from a rule of ours, which turns a gas's rigid motions into soft vibrations and is fitted to calculated ones, so their prefactors are only typical ones. On 919 calculated states, most of them outside that fit, it misses the free energy's thermal part by 12% on average (about 13-fold in a rate at 280 °C), and by far more with bulky ligands, so it's shifted to match a like calculated state where there is one. Every site is taken to cover 0.2 nm², to match the calculated one, to ignore its neighbours and to trap each molecule that strikes it while it's empty. Desorption follows from that by detailed balance. “At once” marks a constant over kT/h, about 10¹³ s⁻¹, where this theory fails and no spread is given. A reaction's rate is how fast an unreacted site is converted for good, if that were its only reaction. A product can fall back until its by-product leaves, or until a further step uses it up, which is assumed to take a second. Only the time that a site spends unreacted is counted, so a rate can exceed that step's. The rate includes the wait for a molecule, so it can't exceed the collisions, and methods that all reach that limit may still differ on the barrier. Tunnelling, other conformers and a weakly bound molecule's free gliding are left out, so the spread isn't the whole error. These are single steps on an ideal face, and not rates of growth.", "celsius": [150, 250, 350, 450], "gas_pressure_Pa": 10, "log10_collisions_with_a_site_per_second": [4.3, 4.2, 4.2, 4.1], "the_whole_molecule": {"vibrations": "calculated", "entropy_of_adsorption_J_per_mol_K_at_250_C_and_1_bar": -157, "desorption": {"log10_rate_constant_per_second": {"r²SCAN+rVV10": ["at once", "at once", "at once", "at once"], "rev-vdW-DF2": ["at once", "at once", "at once", "at once"], "optB88-vdW": [12.9, "at once", "at once", "at once"], "HSE06-D3(BJ)": [12.7, "at once", "at once", "at once"], "ωB97M-V": ["at once", "at once", "at once", "at once"]}}, "log10_share_of_sites_taken_if_it_did_not_react": {"r²SCAN+rVV10": [-9.6, -10.1, -10.5, -10.7], "rev-vdW-DF2": [-10.1, -10.6, -10.8, -11.0], "optB88-vdW": [-8.6, -9.3, -9.8, -10.1], "HSE06-D3(BJ)": [-8.4, -9.2, -9.6, -10.0], "ωB97M-V": [-9.2, -9.8, -10.2, -10.5], "spread": [1.7, 1.4, 1.2, 1.0]}}, "reactions": [{"equation": "MoO₂Cl₂ → MoO₂Cl₂(Cl)*, with what it took from the face in brackets", "note": "By r²SCAN+rVV10 at 150 °C its product mostly falls back, so its rate rests on the assumed further step, and would be higher if that is quicker.", "vibrations": "calculated", "over_its_transition_state_from_the_bound_molecule": {"log10_prefactor_per_second_at_250_C": 10.9, "arrhenius_activation_energy_eV_at_250_C": {"r²SCAN+rVV10": 0.43, "rev-vdW-DF2": 0.47, "optB88-vdW": 0.45, "HSE06-D3(BJ)": 0.51}, "log10_rate_constant_per_second": {"r²SCAN+rVV10": [5.8, 6.7, 7.4, 7.9], "rev-vdW-DF2": [5.4, 6.4, 7.1, 7.7], "optB88-vdW": [5.6, 6.6, 7.3, 7.8], "HSE06-D3(BJ)": [4.8, 6.0, 6.8, 7.3], "spread": [1.0, 0.7, 0.6, 0.6]}}, "log10_reverse_rate_constant_per_second": {"r²SCAN+rVV10": [5.1, 6.5, 7.5, 8.2], "rev-vdW-DF2": [5.7, 7.0, 7.9, 8.6], "optB88-vdW": [5.5, 6.8, 7.8, 8.5], "HSE06-D3(BJ)": [4.8, 6.3, 7.3, 8.1], "spread": [0.9, 0.7, 0.6, 0.5]}, "log10_rate_of_first_reaching_its_product_per_site_per_second": {"r²SCAN+rVV10": [-3.9, -3.4, -3.0, -2.8], "rev-vdW-DF2": [-4.8, -4.1, -3.7, -3.3], "optB88-vdW": [-3.1, -2.8, -2.5, -2.3], "HSE06-D3(BJ)": [-3.6, -3.2, -2.9, -2.6], "spread": [1.7, 1.3, 1.2, 1.0]}, "log10_rate_per_site_per_second_if_it_were_the_only_reaction": {"r²SCAN+rVV10": [-8.9, -9.9, -10.5, -11.0], "rev-vdW-DF2": [-10.4, -11.1, -11.6, -11.9], "optB88-vdW": [-8.5, -9.6, -10.3, -10.8], "HSE06-D3(BJ)": [-8.4, -9.5, -10.2, -10.7], "spread": [2.0, 1.6, 1.4, 1.2]}}, {"equation": "Cl* + MoO₂Cl₂ → MoO₂Cl₃*, bound by one of its O in the place of that Cl", "note": "By r²SCAN+rVV10 at 150 °C its product mostly falls back, so its rate rests on the assumed further step, and would be higher if that is quicker.", "vibrations": "calculated and estimated", "over_its_transition_state_from_the_bound_molecule": {"log10_prefactor_per_second_at_250_C": 11.0, "log10_rate_constant_per_second": {"r²SCAN+rVV10": [5.4, 6.5, 7.2, 7.7], "rev-vdW-DF2": [5.0, 6.1, 6.9, 7.4], "optB88-vdW": [5.2, 6.3, 7.0, 7.6], "HSE06-D3(BJ)": [4.2, 5.5, 6.4, 7.0], "spread": [1.2, 1.0, 0.8, 0.7]}}, "log10_rate_per_site_per_second_if_it_were_the_only_reaction": {"r²SCAN+rVV10": [-10.2, -11.0, -11.4, -11.8], "rev-vdW-DF2": [-11.6, -12.1, -12.4, -12.6], "optB88-vdW": [-9.7, -10.6, -11.1, -11.5], "HSE06-D3(BJ)": [-9.9, -10.7, -11.2, -11.6], "spread": [1.9, 1.5, 1.3, 1.1]}}, {"equation": "MoO₂Cl₂ → MoOCl* + O* + Cl*, in which further bonds part too, opening one of the face's Si–Si bonds, with one of its O inserted into a bond of the face", "note": "By r²SCAN+rVV10 at 150 °C its product mostly falls back, so its rate rests on the assumed further step, and would be higher if that is quicker.", "vibrations": "calculated and estimated", "over_its_transition_state_from_the_bound_molecule": {"log10_prefactor_per_second_at_250_C": 10.9, "log10_rate_constant_per_second": {"r²SCAN+rVV10": [-5.7, -2.5, -0.4, 1.2], "rev-vdW-DF2": [-8.4, -4.7, -2.2, -0.4], "optB88-vdW": [-8.3, -4.6, -2.1, -0.3], "HSE06-D3(BJ)": [-1.5, 0.8, 2.5, 3.6], "spread": [6.9, 5.5, 4.7, 4.0]}}, "log10_rate_per_site_per_second_if_it_were_the_only_reaction": {"r²SCAN+rVV10": [-25.7, -23.5, -22.0, -20.8], "rev-vdW-DF2": [-28.6, -25.8, -23.9, -22.5], "optB88-vdW": [-27.5, -24.9, -23.1, -21.8], "HSE06-D3(BJ)": [-21.3, -19.9, -19.0, -18.3], "spread": [7.3, 5.9, 4.9, 4.2]}}]}, "run_times": ["placing of the adsorbate's starts, by geometry alone: 2 s on 4 vCPUs (Intel Xeon).", "relaxations with a learned potential, and not DFT, 2 runs (85 atoms): 1 to 20 s each on one shared H100.", "anneals by molecular dynamics, and relaxations with a learned potential, and not DFT, 4 runs (85 atoms): 27 to 68 s each on one shared H100.", "search for poses with the learned potential PET-MAD-S 1.6.0 and D3 (85 atoms): 769 s on 16 vCPUs (AMD EPYC).", "r²SCAN+rVV10 relaxation, with the learned potential PET-MAD choosing the steps, 13 runs (80 to 85 atoms): 38 to 220 s each on 16 vCPUs (AMD EPYC, Intel Xeon).", "r²SCAN+rVV10 single point, with a search for lower electronic states, 22 runs (80 to 85 atoms): 60 to 573 s each on 16 vCPUs (AMD EPYC, Intel Xeon).", "r²SCAN+rVV10 relaxation of a molecule in the DFT code, with the learned potential PET-MAD choosing the steps (5 atoms): 22 s on 8 vCPUs (AMD EPYC).", "r²SCAN+rVV10 single point of a molecule in the DFT code, with a search for lower electronic states (5 atoms): 33 s on 8 vCPUs (AMD EPYC).", "search for the step's paths with the learned potential PET-MAD and D3(BJ), 2 runs (85 atoms): 3,473 to 3,849 s each on 16 vCPUs (AMD EPYC, Intel Xeon).", "first guesses at the step's saddles with the learned potential PET-MAD and D3(BJ), 2 runs (85 atoms): 211 to 373 s each on 16 vCPUs (AMD EPYC, Intel Xeon).", "searches for saddles and their ends with a learned potential, and not DFT, 6 runs (85 atoms): 2 to 396 s each on one shared H100.", "turning groups about their bonds, with no energies, 2 runs: 2 to 3 s each on 4 vCPUs (AMD EPYC).", "checks of the proposed structures with the learned potential PET-MAD and D3(BJ), 2 runs (85 atoms): 106 to 314 s each on 8 vCPUs (AMD EPYC).", "r²SCAN+rVV10 search for saddles and their ends in the DFT code, with the learned potential PET-MAD choosing the steps, 4 runs (85 atoms): 1,040 to 11,318 s each on 32 vCPUs (AMD EPYC, Intel Xeon).", "rev-vdW-DF2 single point of a molecule in the DFT code, with a search for lower electronic states (5 atoms): 16 s on 8 vCPUs (AMD EPYC).", "optB88-vdW single point of a molecule in the DFT code, with a search for lower electronic states (5 atoms): 15 s on 8 vCPUs (AMD EPYC).", "HSE06-D3(BJ) single point of a molecule in the DFT code, with a search for lower electronic states (5 atoms): 23 s on 8 vCPUs (AMD EPYC).", "rev-vdW-DF2 single point, with a search for lower electronic states, 2 runs (80 to 85 atoms): 47 to 76 s each on 16 vCPUs (AMD EPYC).", "optB88-vdW single point, with a search for lower electronic states, 2 runs (80 to 85 atoms): 54 to 73 s each on 16 vCPUs (AMD EPYC).", "HSE06-D3(BJ) single point, with a search for lower electronic states, 2 runs (80 to 85 atoms): 351 to 1,440 s each on 16 vCPUs (AMD EPYC, Intel Xeon).", "rev-vdW-DF2 single points on 3 structures in the DFT code, with a search for lower electronic states, 2 runs (85 atoms): 325 to 430 s each on 16 vCPUs (Intel Xeon).", "optB88-vdW single points on 3 structures in the DFT code, with a search for lower electronic states, 2 runs (85 atoms): 198 to 405 s each on 16 vCPUs (AMD EPYC).", "HSE06-D3(BJ) single points on 3 structures in the DFT code, with a search for lower electronic states, 2 runs (85 atoms): 1,026 to 1,145 s each on 16 vCPUs (AMD EPYC, Intel Xeon).", "r²SCAN+rVV10 search for saddles and their ends in the DFT code, with the learned potential PET-MAD choosing the steps, 2 runs (85 atoms): 1,103 to 2,281 s each on 16 vCPUs (AMD EPYC).", "rev-vdW-DF2 single points on 5 structures in the DFT code, with a search for lower electronic states (85 atoms): 893 s on 16 vCPUs (Intel Xeon).", "optB88-vdW single points on 5 structures in the DFT code, with a search for lower electronic states (85 atoms): 1,552 s on 16 vCPUs (Intel Xeon).", "HSE06-D3(BJ) single points on 5 structures in the DFT code, with a search for lower electronic states (85 atoms): 6,067 s on 16 vCPUs (AMD EPYC).", "r²SCAN+rVV10 force constants by finite differences in the DFT code, 7 runs (80 to 85 atoms): 126 to 2,045 s each on 16 vCPUs (AMD EPYC, Intel Xeon).", "r²SCAN+rVV10 force constants by finite differences in the DFT code (5 atoms): 143 s on 8 vCPUs (AMD EPYC).", "ωB97M-V single point, with a search for lower electronic states (80 atoms): 1,506 s on 16 vCPUs (AMD EPYC).", "ωB97M-V single point of a molecule in the DFT code, with a search for lower electronic states (5 atoms): 38 s on 8 vCPUs (AMD EPYC).", "a run of the DFT code that needed more memory (85 atoms): 5,414 s on 16 vCPUs (Intel Xeon).", "ωB97M-V single point, with a search for lower electronic states (85 atoms): 1,416 s on 32 vCPUs (AMD EPYC)."]}